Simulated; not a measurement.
{"formula": "YPtAu", "space_group": "I4mm", "property": "optical response and colour of a metal", "method": {"name": "r²SCAN", "program": "dft", "known_error": "In our tests on 21 metals, its reflectance near 633 nm missed the measured one by 4 percentage points in the median, but by 19 to 28 in copper, TiN and AuAl₂, and in an earlier test by 38 in VN."}, "notes": ["The spectrum is that of independent particles, without local fields or spin–orbit coupling. The free electrons' damping isn't calculated, but taken as 0.1 eV. The transitions between bands are smeared by 0.1 eV, and their lifetimes, which would smooth peaks and dips, are left out.", "A reflectance is a flat surface's at normal incidence, and the colour is that of its mirror reflection in daylight. They and ε are means over polarisations. The film is free-standing and has that mean ε, and the sunlight is AM1.5G. The sphere is far smaller than the wavelength, and a value for a range is a mean over photon energy.", "r²SCAN puts the filled d bands of Au too high, so any transitions from them begin too low, in a true metal by some tenths of an eV.", "The lowest plasmon is taken as the first energy at which ε₁ rises through zero with an ε₂ under 2, or under 5 if that zero is sharp. The strongest peak of energy loss can lie far higher. Over 8 eV ε₁ often grazes zero, so the plasmon can be many eV wide, and another zero could have counted. Its energy hasn't been tested against measurement."], "values": {"unscreened_plasma_energy_of_free_electrons_eV": 4.19, "least_unscreened_plasma_energy_over_polarisations_eV": 3.7, "polarisation_of_plasmon_and_onset": "along c", "lowest_plasmon_eV": 11.41, "interband_onset_eV": null, "reflectance_percent": {"450 nm": 40, "550 nm": 44, "633 nm": 53, "650 nm": 54}, "permittivity_at_633_nm": {"ε1": -2.8, "ε2": 16}, "interband_ε2": {"0.5 eV": 15, "0.75 eV": 17, "1 eV": 20, "1.25 eV": 22, "1.5 eV": 24, "2 eV": 15, "3 eV": 11, "5 eV": 13}, "plasmonic_quality_−ε1/ε2_at_633_nm": 0.17, "colour_CIELAB": {"L*": 73, "a*": 6, "b*": 6, "C*": 9}, "sunlight_absorbed_by_an_opaque_piece_percent": 49, "daylight_through_a_10_nm_film_percent": 35, "width_of_hyperbolic_range_eV": 0.0, "absorption_of_a_small_sphere_in_water_um2_per_um3": {"400 to 700 nm": 17, "700 to 1350 nm": 5.8}, "mean_interband_ε2_from_800_to_2500_nm": 20}, "structure": {"cell": {"a": 3.668, "c": 8.955}, "sites": [["Y", "2a", 0, 0, 0], ["Pt", "2a", 0, 0, 0.3443], ["Au", "2a", 0, 0, 0.6724]], "relaxed_in": "r²SCAN", "starting_structure": "a calculated one from the Alexandria database"}, "ground_state": {"method": "r²SCAN", "program": "dft", "energy_above_hull_meV_per_atom": 76, "magnetic_order": "none"}, "notes_on_the_results": {"notes": ["The free electrons' plasma energy is 4.19 eV (3.7 across c and 5.0 along c). The plasmon is given for light polarised along c, where the crystal conducts best. That polarisation's ε₁ first rises through zero at 1.55 eV, but with an ε₂ of 12 that is too damped to count as a plasmon. The lowest zero that is sharp, or has little loss, is the plasmon at 11.41 eV.", "Up to 8 eV, the mean ε₂ of the transitions between bands has local peaks of 24 at 1.6 eV and 14 at 5.1 eV. For light polarised along c, the ε₂ of the transitions between bands is already over 1 at 0.3 eV, the lowest energy that is looked at, so no onset is given. A clear window, in which it stays under 1 just above the plasmon, is looked for only where the plasmon lies under 5 eV.", "At 633 nm, by axis, ε is −5.9 + 19i across c and 3.3 + 11i along c. Depending on the polarisation, it reflects 59% across c and 40% along c, a contrast of 20 points by the unrounded values.", "The absorption of a small sphere of it in water has no strong, clear peak between 0.5 and 5 eV, but rises to 34 μm² per μm³ by 5 eV. The sphere's plasmon needs ε₁ near −3.5 and a small ε₂.", "From 0.68 eV to 1.54 eV, ε₁ is negative for one polarisation and positive for another, and that is the widest of several such stretches. But to count as hyperbolic it has to be larger in size than ε₂ in both, and no such range is 0.05 eV wide. Within that stretch it comes nearest at 1.20 eV, where ε is 15 + 26i across c and −9.4 + 17i along c."]}, "run_times": {"this_property": ["r²SCAN single point with independent-particle optics (3 atoms, 972 k-points, 486-point k-mesh for the optics, 54 bands, k·p interpolation between the k-points): 26 s on 4 vCPUs (Intel Xeon)."]}}